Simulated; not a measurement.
{"formula": "NbV4N2", "space_group": "C2/m", "property": "plasma frequency and Fermi velocity", "method": {"name": "r²SCAN", "program": "The DFT code and BoltzTraP2 26.3.1", "known_error": "In our tests on 28 metals, its plasma frequencies missed the measured ones by 13% in the median and were mostly too high, most of all in the magnets Fe and FeSn, at 1.7 and 2.6 times the measured."}, "notes": ["BoltzTraP2 interpolated the bands from 696 irreducible k-points. The sums over the Fermi surface are at 300 K, without spin–orbit coupling. The plasma frequency is Drude's, unscreened. All electrons are taken to have one mean free path λ, which isn't calculated. Correlations that make electrons heavier are left out."], "values": {"plasma_frequency_eV": 4.14, "rms_fermi_velocity_1e5_m_per_s": 3.34, "resistivity_times_mean_free_path_1e-16_ohm_m2": 10.4, "lowest_plasma_frequency_eV": 3.42, "highest_plasma_frequency_eV": 4.67, "resistivity_times_mean_free_path_along_best_axis_1e-16_ohm_m2": 8.7, "resistivity_times_mean_free_path_along_worst_axis_1e-16_ohm_m2": 14.6}, "structure": {"cell": {"a": 4.923, "b": 2.908, "c": 11.475, "beta": 99.79}, "sites": [["Nb", "2a", 0, 0, 0], ["V", "4i", 0.2859, 0, 0.4041], ["V", "4i", 0.4536, 0, 0.7922], ["N", "4i", 0.0834, 0, 0.6936]], "relaxed_in": "r²SCAN", "starting_structure": "a calculated one from the Alexandria database"}, "ground_state": {"method": "r²SCAN", "program": "dft", "energy_above_hull_meV_per_atom": 96, "magnetic_order": "none"}, "notes_on_the_results": {"notes": ["The plasma frequency is 4.67 eV at 4° from a, 4.24 along b and 3.42 at 4° from the normal to the ab plane, with a root mean square of 4.14. On their own k-mesh, these sums have 0.68 states per eV and atom at the Fermi level.", "The resistivity times λ is 8.70 × 10⁻¹⁶ Ω m² along a, 9.57 along b and 14.6 normal to the ab plane, with a harmonic mean of 10.4."]}, "run_times": {"this_property": ["r²SCAN single point with band energies, 3 runs (7 atoms, 588 k-points): from 5 s (bands at 320 k-points) to 8 s (bands at 696 k-points) on 16 vCPUs, summing to 19 s.", "BoltzTraP2, band interpolation and Boltzmann transport, 2 runs (7 atoms, 7 bands): 6 s (282 irreducible k-points) and 9 s (696 irreducible k-points) on 4 vCPUs (Intel Xeon).", "Together these used 6.1 vCPU-minutes."]}}